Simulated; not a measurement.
{"formula": "CaHf4(PO4)6", "space_group": "R-3", "property": "electric field gradients and quadrupole couplings", "method": {"name": "r²SCAN", "program": "dft", "known_error": "In our tests on 74 crystals, 83 quadrupole couplings of various elements lay typically 10% from the measured ones, and within 25% four times in five, though small ones can be far off."}, "notes": ["The gradients are for atoms at rest. Vzz is the tensor's principal value of largest size. A coupling is the size of eQVzz/h, for the isotope's tabulated quadrupole moment Q (Stone, IAEA, INDC(NDS)-0833, 2021). A site's number counts its element's sites in the structure's order.", "Spin–orbit coupling is left out, which can move the gradients at and beside Hf. In our tests it moved some heavy elements' by next to nothing, and Bi's in Bi₂Se₃ by over half.", "The remaining notes are on the crystal's structure and ground state.", "The gap in r²SCAN is typically 20 to 30% too narrow, by our tests."], "structure": {"cell": {"a": 8.798, "c": 22.595}, "sites": [["Ca", "3a", 0, 0, 0], ["Hf", "6c", 0, 0, 0.1482], ["Hf", "6c", 0, 0, 0.3602], ["P", "18f", 0.0096, 0.2923, 0.7474], ["O", "18f", 0.0064, 0.1958, 0.8043], ["O", "18f", 0.0097, 0.8282, 0.9162], ["O", "18f", 0.0438, 0.2131, 0.4088], ["O", "18f", 0.0456, 0.2099, 0.6938]], "relaxed_in": "r²SCAN", "starting_structure": "a guess, made by putting other elements into another crystal's structure, and relaxing or resizing it with learned potentials"}, "values": {"sites": {"Ca": {"Vzz_1e21_V_per_m2": -4.57, "asymmetry": 0.0, "isotope": "43Ca", "quadrupole_coupling_size_MHz": 4.51, "highest_NQR_line_MHz": 0.967}, "Hf1": {"Vzz_1e21_V_per_m2": -6.76, "asymmetry": 0.0, "isotope": "177Hf", "quadrupole_coupling_size_MHz": 550, "highest_NQR_line_MHz": 118}, "Hf2": {"Vzz_1e21_V_per_m2": 7.51, "asymmetry": 0.0, "isotope": "177Hf", "quadrupole_coupling_size_MHz": 612, "highest_NQR_line_MHz": 131}, "P": {"Vzz_1e21_V_per_m2": -1.13, "asymmetry": 0.75}, "O1": {"Vzz_1e21_V_per_m2": 9.49, "asymmetry": 0.05, "Vzz_axis": "towards a neighbouring P", "isotope": "17O", "quadrupole_coupling_size_MHz": 5.88, "highest_NQR_line_MHz": 1.76}, "O2": {"Vzz_1e21_V_per_m2": 9.23, "asymmetry": 0.37, "Vzz_axis": "towards a neighbouring P", "isotope": "17O", "quadrupole_coupling_size_MHz": 5.71, "highest_NQR_line_MHz": 1.67}, "O3": {"Vzz_1e21_V_per_m2": 9.35, "asymmetry": 0.04, "Vzz_axis": "towards a neighbouring P", "isotope": "17O", "quadrupole_coupling_size_MHz": 5.79, "highest_NQR_line_MHz": 1.74}, "O4": {"Vzz_1e21_V_per_m2": 9.34, "asymmetry": 0.12, "Vzz_axis": "towards a neighbouring P", "isotope": "17O", "quadrupole_coupling_size_MHz": 5.78, "highest_NQR_line_MHz": 1.73}}}, "ground_state": {"method": "r²SCAN", "program": "dft", "energy_above_hull_meV_per_atom": 0, "magnetic_order": "none"}, "notes_on_the_results": {"notes": ["By Löwdin's projections, O1's p orbital along the axis of Vzz holds 1.54 electrons, and the two across it 1.77 each on average; O3's p orbital along the axis of Vzz holds 1.55 electrons, and the two across it 1.77 each on average; O4's p orbital along the axis of Vzz holds 1.55 electrons, and the two across it 1.78 each on average. These counts move charge from anions to cations, so they compare only between sites with like neighbours, and to about 0.03 electron. In our tests such counts followed large changes of a gradient, but not always those of about 10%."]}, "run_times": {"this_property": ["r²SCAN single point with electric field gradients (35 atoms, 98 k-points): 12 s on 16 vCPUs (AMD EPYC).", "r²SCAN single point (35 atoms, 98 k-points): 19 s on 16 vCPUs (AMD EPYC).", "Together these used 8.3 vCPU-minutes."]}}